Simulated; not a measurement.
{"formula": "Ba2TbNbO6", "space_group": "I4/m", "property": "the electronic and static permittivities, Born charges and optical vibrations at Γ", "method": {"name": "the dielectric response, starting from the crystal as relaxed in revPBE+D3", "program": "our DFT code", "run_in": "revPBE+D3", "as_run": ["Our DFT code calculated the response to a field and the vibrations at Γ by perturbation theory in revPBE+D3, for the relaxed crystal."], "by_quantity": ["birefringence: revPBE+D3, of the electrons alone, at long wavelengths; in size", "refractive index: revPBE+D3, of the electrons alone, at long wavelengths"], "in_general": "Perturbation theory gives the electronic permittivity and, except in most magnets, the Born charges. Where it can't take the ground state's functional, another stands in. Harmonic vibrations give the ions' part. Against measurements, r²SCAN's electronic permittivity was typically 5% off (HSE06's 2%), at worst 31% high or 66% low, and the top frequency 3%. Across 120 crystals, r²SCAN's static permittivity was typically 4% off below 20, and 21% above. Our DFT code gives the electrons' response and force constants. A repeat uses VASP. Our own scripts take slopes where runs give only forces or Berry phases, impose symmetry and sum rules, find the modes, and apply Gonze and Lee's formulas.", "caveats": ["Our PAW files hold the 4f electrons of Tb in the core, as those of a trivalent ion, so its 4f moments and levels are left out unless a method treats that shell by name."]}, "notes": ["Our DFT code calculated the response to a field and the vibrations at Γ by perturbation theory in revPBE+D3, for the relaxed crystal."], "structure": {"cell": {"a": 5.971, "c": 8.545}, "sites": [["Ba", "4d", 0, 0.5, 0.25], ["Tb", "2a", 0, 0, 0], ["Nb", "2b", 0, 0, 0.5], ["O", "4e", 0, 0, 0.2649], ["O", "8h", 0.2272, 0.3037, 0]], "relaxed_in": "revPBE+D3", "starting_structure": "a measured one from the Crystallography Open Database"}, "values": {"electronic_permittivity": 4.82, "static_permittivity": 46.7, "refractive_index": 2.195, "birefringence": 0.022, "lowest_optical_vibration_at_Γ_in_cm⁻¹": 21, "highest_vibration_at_Γ_without_the_longitudinal_shift_in_cm⁻¹": 774, "highest_vibration_at_Γ_with_the_longitudinal_shift_in_cm⁻¹": 774}, "notes_on_the_results": {"notes": ["Electronic permittivity ε∞, with the ions held: 4.78 in the plane of a and b and 4.88 along c, with a mean of 4.82. Well below the gap and above the vibrations, the mean gives a refractive index of 2.195, and the birefringence is 0.022, with the higher index for a field along c.", "Born charges in e, as means over directions: Ba +2.76, Tb +4.96, Nb +6.88, O1 −2.88 (principal values −4.80, −1.93 and −1.93), O2 −2.90 (principal values −4.74, −2.02 and −1.93).", "Static permittivity, with the ions free and the cell held: 49.0 in the plane of a and b and 41.9 along c, with a mean of 46.7. Of the 41.8 that the ions add to the mean, 13.4 comes from the vibration at 100 cm⁻¹ (kinetic energy 51% Ba and 32% O), 11.3 from that at 152 cm⁻¹ (50% Tb and 44% O) and 7.65 from that at 162 cm⁻¹ (54% O and 45% Tb). The polar vibrations' mean frequency, weighted by what each adds and taken over inverse squares, is 132 cm⁻¹.", "Optical vibrations at Γ, without the longitudinal shift, run from 21 to 774 cm⁻¹, and number 27. The lowest one's kinetic energy is 93% O, and the highest one's 100% O. With the field that a long polar wave brings, the polar vibrations reach 673 cm⁻¹ at most, so the highest frequency is still the 774 of one that isn't polar."]}, "run_times": {"this_calculation": ["Our DFT code, revPBE+D3 DFPT Γ-point phonons, permittivity and Born charges with their ground state (10 atoms, 4×4×4 k-mesh, 4×4×4 k-mesh for the field's response in a reduced basis, 288-point k-mesh for the sum of the electric susceptibility): 2.0 min on 4 vCPUs (AMD EPYC)."]}}